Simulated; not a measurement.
{"formula": "SrPdAg4", "space_group": "P-6m2", "property": "electric field gradients and quadrupole couplings", "method": {"name": "r²SCAN", "program": "our DFT code", "known_error": "In our tests on 74 crystals, 83 quadrupole couplings of various elements lay typically 10% from the measured ones, and within 25% four times in five, though small ones can be far off."}, "notes": ["The gradients are for atoms at rest. Vzz is the tensor's principal value of largest size. A coupling is the size of eQVzz/h, for the isotope's tabulated quadrupole moment Q (Stone, IAEA, INDC(NDS)-0833, 2021). A site's number counts its element's sites in the structure's order.", "The gradient at Pd is what is left of large parts that cancel. In our repeats of gradients over 0.3 × 10²¹ V/m² that passed our other checks, our DFT code's and VASP's sizes differed by over a quarter at 3 of 36 sites of Pd and 12 of 55 of Pt."], "caution": "Some of these results are doubtful; see the notes after them.", "structure": {"cell": {"a": 5.611, "c": 4.58}, "sites": [["Sr", "1a", 0, 0, 0], ["Pd", "1c", "1/3", "2/3", 0], ["Ag", "1e", "2/3", "1/3", 0], ["Ag", "3k", 0.4991, 0.5009, 0.5]], "relaxed_in": "r²SCAN", "starting_structure": "a guess, made by putting other elements into another crystal's structure, and relaxing or resizing it with learned potentials"}, "values": {"sites": {"Sr": {"Vzz_1e21_V_per_m2": 6.27, "asymmetry": 0.0, "isotope": "87Sr", "quadrupole_coupling_size_MHz": 46.2, "highest_NQR_line_MHz": 7.71}, "Pd": {"Vzz_1e21_V_per_m2": -6.07, "asymmetry": 0.0, "Vzz_axis": "along c", "isotope": "105Pd", "quadrupole_coupling_size_MHz": 96.9, "highest_NQR_line_MHz": 29.1}, "Ag1": {"Vzz_1e21_V_per_m2": -8.62, "asymmetry": 0.0}, "Ag2": {"Vzz_1e21_V_per_m2": 10.1, "asymmetry": 0.68}}}, "ground_state": {"method": "r²SCAN", "program": "our DFT code", "energy_above_hull_meV_per_atom": 0, "magnetic_order": "none"}, "notes_on_the_results": {"notes": ["By Löwdin's projections, Pd's d orbitals hold 9.55 electrons, and dxy + dx²−y² − (dxz + dyz)/2 − dz² is +0.05, with z along the axis of Vzz. These counts move charge from anions to cations, so they compare only between sites with like neighbours, and to about 0.03 electron. A positive imbalance makes Vzz more positive, but uneven p orbitals, which aren't counted, often outweigh it.", "At Sr, Ag1 and Ag2, a coarser mesh of k-points may change the gradient by up to a quarter, or by 0.04 × 10²¹ V/m² where it is small."]}, "run_times": {"this_property": ["Our DFT code, r²SCAN single point with electric field gradients (6 atoms, 4,050 k-points): 16 s on 16 vCPUs (AMD EPYC).", "Our DFT code, r²SCAN single point with electric field gradients (6 atoms, 2,016 k-points): 36 s on 4 vCPUs (AMD EPYC).", "Our DFT code, r²SCAN single point (6 atoms, 891 k-points): 22 s on 4 vCPUs (AMD EPYC).", "Together these used 8.1 vCPU-minutes."]}}